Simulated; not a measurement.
{"formula": "CaCuAu4Zn2", "space_group": "R-3m", "property": "relaxed structure and formation energy", "method": {"name": "r²SCAN", "program": "dft", "known_error": "On alloys and other crystals with few anions or none in our tests, it missed measured formation enthalpies by 0.05 eV per atom and volumes by 1.5% on average. Its competing phases and elements may have used any of our builds. Put on one zero, their energies agreed within 0.13 meV per atom in nine of ten, but about one magnetic run in fifty ended in another state."}, "notes": ["A learned potential took the relaxation's first steps, and DFT finished it. No distortion of lower symmetry was looked for, except any that an order of spins or orbitals brings, so the crystal may be unstable against one.", "The values with spin–orbit coupling rest on a further run, with no atom moved. All the others leave it out.", "The hull is built from a list of measured and predicted phases of these elements, in the same method. Most of those were relaxed by a learned potential and then loosely by DFT, which in a few left the potential's cell as it was.", "In our tests the cohesive energies of 22 transition metals missed by 0.4 eV per atom on average, and a compound carries its elements' errors in proportion.", "The states at the Fermi level are averaged over about 0.1 eV.", "A label such as Au1 counts that element's sites, in the structure's order.", "The formation energy is relative to fcc Ca, fcc Cu, fcc Au and hcp Zn.", "Our list of phases has no other structure of this formula, so none was compared."], "structure": {"cell": {"a": 4.388, "c": 26.05}, "sites": [["Ca", "3a", 0, 0, 0], ["Cu", "3b", 0, 0, 0.5], ["Au", "6c", 0, 0, 0.1321], ["Au", "6c", 0, 0, 0.4008], ["Zn", "6c", 0, 0, 0.2393]], "relaxed_in": "r²SCAN", "before_relaxation": {"source": "a calculated one from the Alexandria database", "space_group": "R-3m", "cell": {"a": 4.442, "c": 26.331}, "sites": [["Ca", "3a", 0, 0, 0], ["Cu", "3b", 0, 0, 0.5], ["Au", "6c", 0, 0, 0.1327], ["Au", "6c", 0, 0, 0.3997], ["Zn", "6c", 0, 0, 0.2402]]}}, "values": {"formation_energy_eV_per_atom": -0.347, "energy_above_hull_meV_per_atom": 88, "cohesive_energy_eV_per_atom": 3.17, "band_gap_eV": 0.0, "states_at_fermi_level_per_eV_per_atom": 0.31, "unenhanced_sommerfeld_coefficient_mJ_per_K2_per_mol_of_atoms": 0.74, "density_g_per_cm3": 11.73, "volume_Å3_per_atom": 18.1, "magnetic_order": "none", "formation_energy_with_spin_orbit_eV_per_atom": -0.354, "band_gap_with_spin_orbit_eV": 0.0, "states_at_fermi_level_with_spin_orbit_per_eV_per_atom": 0.33, "dimensions_of_bonding": 3, "is_polar": false, "nearest_neighbours_Å": {"Cu–Au": 2.58, "Au–Zn": 2.63, "Ca–Au": 3.08}, "neighbours": {"Ca": "8 Au (6 at 3.08 and 2 at 3.44 Å) and 6 Zn at 3.52 Å", "Cu": "8 Au (2 at 2.58 and 6 at 2.69 Å) [cube]", "Au1": "3 Cu at 2.69 Å, 4 Zn (3 at 2.72 and 1 at 2.79 Å), 6 Au (3 at 3.04 and 3 at 3.11 Å) and 1 Ca at 3.44 Å", "Au2": "1 Cu at 2.58 Å, 3 Zn at 2.63 Å, 3 Au at 3.04 Å and 3 Ca at 3.08 Å", "Zn": "7 Au (3 at 2.63, 3 at 2.72 and 1 at 2.79 Å), 3 Cu at 3.16 Å and 3 Ca at 3.52 Å"}, "lowest_mixture_of_other_formulas": [{"formula": "CaAu4Zn2", "space_group": "I4/mmm", "share_of_atoms": 0.875, "formation_energy_eV_per_atom": -0.497, "structure_is_by_analogy": true}, {"formula": "Cu", "share_of_atoms": 0.125}], "energy_above_that_mixture_meV_per_atom": 88}, "notes_on_the_results": {"notes": ["No lower state came from starting with parallel spins."]}, "run_times": {"relaxation_and_ground_state": ["The learned potential PET-MAD, first guess at the structure, which DFT may not use (8 atoms): 9 s on 4 vCPUs (AMD EPYC).", "r²SCAN single point, 5 runs (8 atoms): from 12 s (64 k-points, spin-polarised) to 26 s (722 k-points) on 4 vCPUs (Intel Xeon), summing to 87 s.", "r²SCAN relaxation, 2 runs (8 atoms): 13 s (338 k-points, 6 steps) and 13 s (722 k-points, 4 steps) on 16 vCPUs (Intel Xeon).", "r²SCAN single point with band energies (8 atoms, 392 k-points, bands at 156 k-points): 10 s on 16 vCPUs (Intel Xeon).", "r²SCAN single point with density of states (8 atoms, 196 k-points, 1,568-point k-mesh for the density of states): 32 s on 4 vCPUs (Intel Xeon).", "r²SCAN+SOC single point with density of states (8 atoms, 196 k-points, 1,568-point k-mesh for the density of states): 28 s on 16 vCPUs (AMD EPYC).", "Together these used 26 vCPU-minutes."]}}